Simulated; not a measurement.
{"formula": "K3Cr2Br9", "space_group": "P6_3/m", "property": "Bader charges", "method": {"name": "r²SCAN+U+rVV10 (U = 1 eV on Cr), with Bader's analysis of the density", "program": "our DFT code", "known_error": "In our tests on over 100 crystals, our DFT code's and VASP's mean charges of an element differed by 0.01 e in the median, and by about 0.3 e at most, in perchlorates, where our DFT code's match a calculation with all the electrons."}, "notes": ["A Bader charge is not an oxidation state: in a salt it's usually smaller, and in an alloy it also counts how the atoms share the space.", "Our own script averages the atoms' charges, and gives any maximum of the density on a bond between two like atoms of a non-metal or metalloid to those atoms.", "The remaining notes are on the crystal's structure and ground state.", "In our tests on five chlorides and bromides, the gap in r²SCAN with a U was up to 1.5 eV too narrow.", "r²SCAN+U+rVV10 can choose the wrong magnetic order, or give one to a crystal that really has none."], "caution": "The crystal's structure or ground state is in some doubt; see the notes after the results.", "values": {"mean_charges_e": {"K": 0.87, "Cr": 1.47, "Br": -0.62}, "mean_basin_volumes_Å3": {"K": 22.8, "Cr": 10.0, "Br": 36.2}}, "structure": {"cell": {"a": 7.231, "c": 18.317}, "sites": [["K", "2a", 0, 0, 0.25], ["K", "4f", "1/3", "2/3", 0.0608], ["Cr", "4f", "1/3", "2/3", 0.6612], ["Br", "6h", 0.4748, 0.015, 0.25], ["Br", "12i", 0.1326, 0.3409, 0.5885]], "relaxed_in": "r²SCAN+U+rVV10 (U = 1 eV on Cr)", "starting_structure": "a guess, made by putting other elements into another crystal's structure, and relaxing or resizing it with learned potentials"}, "ground_state": {"method": "r²SCAN+U+rVV10", "program": "our DFT code", "energy_above_hull_meV_per_atom": 0, "magnetic_order": "antiferromagnetic"}, "notes_on_the_results": {"notes": ["The remaining notes are on the crystal's structure and ground state.", "In its magnetic order, a distortion shifts atoms by up to 0.01 Å, which is averaged out in the structure that is given."]}, "run_times": {"this_property": ["Our DFT code, r²SCAN+U+rVV10 single point with Bader charges (56 atoms, 36 k-points, spin-polarised): 5.5 min on 16 vCPUs (Intel Xeon)."]}}